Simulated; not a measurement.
{"formula": "La6NiGa2", "space_group": "P-62m", "property": "plasma frequency and Fermi velocity", "method": {"name": "r²SCAN", "program": "The DFT code and BoltzTraP2 26.3.1", "known_error": "In our tests on 28 metals, its plasma frequencies missed the measured ones by 13% in the median and were mostly too high, most of all in the magnets Fe and FeSn, at 1.7 and 2.6 times the measured."}, "notes": ["BoltzTraP2 interpolated the bands from 192 irreducible k-points. The sums over the Fermi surface are at 300 K, without spin–orbit coupling. The plasma frequency is Drude's, unscreened. All electrons are taken to have one mean free path λ, which isn't calculated. Correlations that make electrons heavier are left out."], "structure": {"cell": {"a": 8.653, "c": 3.986}, "sites": [["La", "3f", 0.4148, 0, 0], ["La", "3g", 0.7628, 0, 0.5], ["Ni", "1a", 0, 0, 0], ["Ga", "2d", "1/3", "2/3", 0.5]], "relaxed_in": "r²SCAN", "starting_structure": "a calculated one from the Alexandria database"}, "values": {"plasma_frequency_eV": 2.53, "rms_fermi_velocity_1e5_m_per_s": 2.83, "resistivity_times_mean_free_path_1e-16_ohm_m2": 23.0, "lowest_plasma_frequency_eV": 1.96, "highest_plasma_frequency_eV": 3.39, "resistivity_times_mean_free_path_along_best_axis_1e-16_ohm_m2": 13.2, "resistivity_times_mean_free_path_along_worst_axis_1e-16_ohm_m2": 36.5}, "ground_state": {"method": "r²SCAN", "program": "dft", "energy_above_hull_meV_per_atom": 42, "magnetic_order": "none"}, "notes_on_the_results": {"notes": ["The plasma frequency is 1.96 eV in the ab plane and 3.39 along c, with a root mean square of 2.53. On their own k-mesh, these sums have 0.88 states per eV and atom at the Fermi level.", "The resistivity times λ is 36.5 × 10⁻¹⁶ Ω m² in the ab plane and 13.2 along c, with a harmonic mean of 23.0."]}, "run_times": {"this_property": ["r²SCAN single point with band energies (9 atoms, 250 k-points, bands at 49 k-points): 32 s on 4 vCPUs (AMD EPYC).", "r²SCAN single point with band energies, 4 runs (9 atoms, 250 k-points): from 15 s (bands at 90 k-points) to 30 s (bands at 320 k-points) on 16 vCPUs (AMD EPYC), summing to 94 s.", "BoltzTraP2, band interpolation and Boltzmann transport, 3 runs (9 atoms, 9 bands): from 3 s (192 irreducible k-points) to 4 s (90 irreducible k-points) on 4 vCPUs (AMD EPYC), summing to 11 s.", "Together these used 28 vCPU-minutes."]}}